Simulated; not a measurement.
{"formula": "Sr6PdCu", "space_group": "R-3", "property": "relaxed structure and formation energy", "method": {"name": "r²SCAN", "program": "dft", "known_error": "On alloys and other crystals with few anions or none in our tests, it missed measured formation enthalpies by 0.05 eV per atom and volumes by 1.5% on average. Its competing phases and elements may have used any of our builds. Put on one zero, their energies agreed within 0.13 meV per atom in nine of ten, but about one magnetic run in fifty ended in another state."}, "notes": ["A learned potential took the relaxation's first steps, and DFT finished it. No distortion of lower symmetry was looked for, except any that an order of spins or orbitals brings, so the crystal may be unstable against one.", "The hull is built from a list of measured and predicted phases of these elements, in the same method. Most of those were relaxed by a learned potential and then loosely by DFT, which in a few left the potential's cell as it was.", "In our tests the cohesive energies of 22 transition metals missed by 0.4 eV per atom on average, and a compound carries its elements' errors in proportion.", "The states at the Fermi level are averaged over about 0.1 eV.", "The formation energy is relative to fcc Sr (ferromagnetic in r²SCAN, unlike the real metal; the moments lower that metal by about 8 meV per Sr atom), fcc Pd (ferromagnetic in r²SCAN, unlike the real metal; the moments lower that metal by about 10 meV per Pd atom) and fcc Cu.", "Our list of phases has no other structure of this formula, so none was compared."], "caution": "Some of these results are doubtful; see the notes after them.", "structure": {"cell": {"a": 7.519, "c": 21.668}, "sites": [["Sr", "18f", 0.003, 0.3429, 0.749], ["Pd", "3a", 0, 0, 0], ["Cu", "3b", 0, 0, 0.5]], "relaxed_in": "r²SCAN", "before_relaxation": {"source": "a calculated one from the Alexandria database", "space_group": "R-3", "cell": {"a": 7.505, "c": 21.65}, "sites": [["Sr", "18f", 0.0029, 0.34, 0.7491], ["Pd", "3a", 0, 0, 0], ["Cu", "3b", 0, 0, 0.5]]}}, "values": {"formation_energy_eV_per_atom": -0.168, "energy_above_hull_meV_per_atom": 38, "cohesive_energy_eV_per_atom": 2.51, "band_gap_eV": 0.0, "states_at_fermi_level_per_eV_per_atom": 0.64, "unenhanced_sommerfeld_coefficient_mJ_per_K2_per_mol_of_atoms": 1.51, "density_g_per_cm3": 3.27, "volume_Å3_per_atom": 44.21, "magnetic_order": "ferromagnetic", "kind_of_order_is_decided_in_this_method": false, "net_moment_μB_per_formula_unit": 0.24, "dimensions_of_bonding": 3, "is_polar": false, "nearest_neighbours_Å": {"Sr–Pd": 3.04, "Sr–Cu": 3.09}, "neighbours": {"Sr": "1 Pd at 3.04 Å and 1 Cu at 3.09 Å (Pd–Sr–Cu 134°)", "Pd": "6 Sr at 3.04 Å [octahedron]", "Cu": "6 Sr at 3.09 Å [octahedron]"}, "lowest_mixture_of_other_formulas": [{"formula": "Sr6Pd", "space_group": "Pnma", "share_of_atoms": 0.438, "formation_energy_eV_per_atom": -0.217, "structure_is_from": "Alexandria"}, {"formula": "Sr4Pd", "space_group": "I4/mmm", "share_of_atoms": 0.312, "formation_energy_eV_per_atom": -0.294, "structure_is_from": "OQMD"}, {"formula": "SrCu", "space_group": "P6_3/mmc", "share_of_atoms": 0.25, "formation_energy_eV_per_atom": -0.076, "structure_is_from": "the Materials Project"}], "energy_above_that_mixture_meV_per_atom": 38}, "notes_on_the_results": {"notes": ["The magnetic order is undecided, since no order with opposed spins was tried. DFT often gives a metal weak moments that the real one lacks, so this one's may not be real."]}, "run_times": {"relaxation_and_ground_state": ["The learned potential PET-MAD, first guess at the structure, which DFT may not use (8 atoms): 13 s on 4 vCPUs (AMD EPYC).", "r²SCAN single point, 4 runs (8 atoms): from 10 s (100 k-points, light settings) to 87 s (100 k-points, spin-polarised, light settings) on 4 vCPUs (AMD EPYC), summing to 3.1 min.", "r²SCAN relaxation, 3 runs (8 atoms): from 16 s (320 k-points, 4 steps) to 67 s (320 k-points, spin-polarised, 4 steps) on 16 vCPUs (AMD EPYC), summing to 1.9 min.", "r²SCAN single point with band energies (8 atoms, 320 k-points, bands at 138 k-points, spin-polarised): 54 s on 16 vCPUs (AMD EPYC).", "Together these used 59 vCPU-minutes."]}}